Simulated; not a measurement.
{"formula": "SiNF", "space_group": "Pmn2_1", "property": "core-level shift in X-ray photoemission", "of": {"line": "Si 2p", "reference": "silicon, in space group 227"}, "method": {"name": "r²SCAN without spin–orbit coupling, with a core electron taken out of one atom in a supercell of 48 atoms, and the valence electrons relaxed (ΔSCF). Our own script subtracts the reference crystal's result", "program": "VASP 6.6.1, with our DFT code and pydefect 0.10.1 for a charged supercell's images", "known_error": "Our only tests on halides were five lines of Cl, Br and I, whose shifts lay from 0.3 eV below rough measured ones to 1.7 above them, and in oxides with a gap most shifts were about 1 eV too high."}, "notes": ["The hole leaves the supercell charged. The screening part includes a correction of +0.90 eV for its periodic images, with the electrons' permittivity of 2.4 to 3.1 that our DFT code gives in r²SCAN.", "Where Si is bonded to oxygen or fluorine, as here, its line is less sure than usual. In our tests on oxides, a second code's shifts differed from VASP's by 0.3 to 0.5 eV.", "Counted from the valence band's top, as the known error's measurements of such crystals are too, a shift tells as much of that top as of the atom's charge. Counted from the Fermi level, as most spectra are, the line would lie higher by up to that top's real distance from the conduction band. The top is r²SCAN's, whose error differs between kinds of state, so a small shift between two crystals with unlike tops may be the functional's.", "The reference is counted from its valence band's top, so the shift is higher than it would be from its Fermi level, by up to its gap. The reference's hole is corrected for its periodic images, and that is subtracted with it.", "A positive shift is a higher binding energy than the reference's. The initial-state part is from the level's depth in the ground state, and the screening part is positive where the hole is screened less well than in the reference. Satellites, vibrations and surfaces are left out.", "The level's depth is from the crystal's own cell, and the screening part from two runs of the supercell with the same settings, with the hole and without. There the hole's atom is a species of its own, and the others may have softer PAW files.", "The reference was calculated at its measured structure.", "The remaining notes are on the crystal's structure and ground state.", "The gap in r²SCAN+rVV10 is typically 20 to 30% too narrow, by our tests."], "caution": "The crystal's structure or ground state is in some doubt; see the notes after the results.", "structure": {"cell": {"a": 2.892, "b": 4.823, "c": 4.829}, "sites": [["Si", "2a", 0, 0.1114, 0], ["N", "2a", 0, 0.984, 0.3332], ["F", "2a", 0, 0.4399, 0.0243]], "relaxed_in": "r²SCAN+rVV10", "starting_structure": "a calculated one from the Alexandria database"}, "values": {"binding_energy_from_the_valence_band_top_eV": 100.58, "binding_energy_shift_eV": 1.79, "initial_state_part_eV": -0.37, "screening_part_eV": 2.16, "counted_from": "the valence band's top", "reference_counted_from": "the valence band's top"}, "ground_state": {"method": "r²SCAN+rVV10", "program": "our DFT code", "energy_above_hull_meV_per_atom": 13, "magnetic_order": "none"}, "notes_on_the_results": {"notes": ["The remaining notes are on the crystal's structure and ground state.", "The crystal lies 13 meV per atom above another structure of this formula, one from our own calculations in space group Pca2_1."]}, "run_times": {"this_property": ["Our DFT code, r²SCAN DFPT permittivity and Born charges with their ground state (6 atoms, 128 k-points, further k-points of its own for the field's response): 14 s on 4 vCPUs (AMD EPYC).", "pydefect, image-charge correction, 2 runs: 2 s each on 4 vCPUs (AMD EPYC).", "Our DFT code, r²SCAN DFPT permittivity and Born charges with their ground state (2 atoms, 9×9×9 k-mesh, further k-points of its own for the field's response): 3 s on 4 vCPUs (AMD EPYC).", "Its runs, timed or not, include those on its reference."]}}